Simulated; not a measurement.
{"property": "core-level binding energies and their shifts (XPS)", "surface": "Ir(111), with a quarter layer of O in fcc hollows (2×2)", "species": "SiMe3F (fluorotrimethylsilane), adsorbed whole. Its F is bonded to 1 Ir of the surface.", "structure_from": "r²SCAN+rVV10 in our DFT code relaxed it, after a search with a learned potential. It's the lowest structure found in which the adsorbate stays whole, and its reactions, which may lead lower, weren't searched for. In that functional it lies at -0.72 eV from the clean slab and the free adsorbate.", "series": ["Core levels after adsorption of trimethylsilyl compounds, Me3SiX, on Ir(111), with a quarter layer of O in fcc hollows (2×2), changing the group X"], "slab": "The slab was cut from the bulk crystal, with 4 atomic layers. The lowest 2 are held at the bulk's places. Here its cell has 64 Ir, 4 O, Si, 3 C, 9 H and F in all, on 1.02 nm², which makes 0.98 of the added species per nm².", "definition": "A binding energy is the energy that takes one electron out of that atom's core shell, with the other electrons relaxed and the nuclei held, as in the main line of an X-ray photoelectron spectrum (XPS). It counts from the Fermi level. For a shift from a gas, the clean face's work function is added. A shift is this line less the other, so that a positive one is a higher binding energy. Its initial-state part is the change in the depth of the shell's Kohn–Sham level without a hole, and its final-state part is the rest, which is negative where the hole is better screened. Satellites, multiplets and vibrations are left out.", "method": "Plane-wave PAW DFT in VASP 6.6.1, in r²SCAN, RPBE and PBEsol, all on that one structure, with a cutoff of 450 eV, real-space projectors, Gaussian smearing of 0.15 eV, a shifted 3×3 mesh, and the Coulomb kernel cut off across the vacuum. The PAW files are Ir, O, Si_GW, C, H and F. Each energy is the difference of two self-consistent total energies, with and without the hole (ΔSCF). The hole is spherical and has no spin, and the rest of the core is frozen. The runs have no spin. The electron goes to the Fermi level. Our own classical correction, for a charge and its mirror image with the calculated dipole, takes out the repulsion of the hole's periodic images. Charges are Bader's, from critic2, and count the hole's own. They're only a rough guide to a shift, since a hole makes its atom's basin swell, and the border between two atoms of one element moves easily. So a species' gain of Bader electrons overstates what the hole draws from the slab, most of all where its atom is bonded to the surface. A bond here is a distance within about 0.4 Å of the sum of two covalent radii.", "scale": "The calculation gives only differences, so each functional is made to match one measured line of each element, which no shift depends on: Si 2p3/2 at 107.1 eV in SiH4 gas (our estimate from the 107.3 eV that Ozaki et al., 2016 give for Si 2p, which we take for the doublet's centre); F 1s at 694.31 eV in HF gas (as given by Beach, 1985); C 1s at 290.84 eV in CH4 gas (as given by Wang and Chong, 2025); Ir 4f7/2 at 60.8 eV from the Fermi level in iridium (as given by the X-Ray Data Booklet).", "known_errors": "Our lab check was on faces of metals, clean and with atoms or small molecules. r²SCAN missed 19 measured shifts of the substrate's own top atoms by 0.07 eV on average, or 20% of their mean size (RPBE by 0.06 eV and PBEsol by 0.06 eV), and by 0.1 at most, and had the right sign in 15 of the 15 of 0.2 eV or more. It missed 34 binding energies by 0.20 eV on average, or 0.05% (RPBE by 0.26 eV and PBEsol by 0.27 eV), and by 0.7 at most. In a change of those from one species or surface to another it missed by 0.29 eV, or 23% of the changes' mean size. That met our own marks. It had no case like this one, with such a species on this sort of substrate, so these values' errors may be larger. On the molecules by which we chose the PAW files, r²SCAN's shifts differed on average from those of all-electron PySCF, whose whole core relaxes, by 0.18 eV for Si (7%; 6 molecules; 0.11 eV in the final-state part alone), 0.03 eV for F (3%; 8 molecules; 0.01 eV in the final-state part alone) and 0.05 eV for C (1%; 10 molecules; 0.03 eV in the final-state part alone). No all-electron calculation has tested the frozen core of Ir. In tests on Al, Cu or Ru, a line moved by 0.02 eV on average and 0.07 at most with the holes twice as far apart, at the same coverage (6 holes, in PBEsol); by 0.01 eV on average and 0.02 at most with a finer k-mesh (6 holes, in PBEsol); by 0.04 eV on average and 0.14 at most with a cutoff of 600 eV and exact projectors (6 holes, in r²SCAN). At the top of a tall species the holes' distance moved one by 0.11 eV. No thicker slab of a metal was tested. No shift of a surface species from a free molecule was checked against measurements, and such a one also has the error of the face's vacuum level. The lines are for this coverage, and include the field of the species in the other cells. In three PBEsol tests outside metals, a quarter of the coverage moved a line by 0.14 to 0.37 eV, or 14 to 27% of the species' change to the vacuum level. A line also depends on its structure: bonds 0.02 Å shorter moved one molecule's Hf 4f by 0.22 eV.", "substrate": {"about": "Its own lines are of a hole in a supercell of 64 atoms of the bulk crystal, at the slab's calculated lattice. The scales' crystals have lattices of their own, so even a pure metal's line can differ a little from the one that sets its scale.", "binding_energy_eV": {"Ir 4f7/2": {"r²SCAN": 60.81, "RPBE": 60.81, "PBEsol": 60.81}}, "clean_face's_work_function_eV": {"r²SCAN": 5.71, "RPBE": 5.47, "PBEsol": 5.73}, "work_function_with_the_species_in_r²SCAN_eV": 4.75}, "lines": [{"line": "Si 2p3/2", "atom": "Si1", "which_is": "Si in SiMe3F, bonded to F and 3 C", "atoms_like_it_with_itself": 1, "bond_lengths_ang": {"F": [1.65], "C": [1.85, 1.85, 1.85]}, "height_over_the_clean_face's_outermost_heavy_atom_ang": 2.6, "doubt": "With a hole in every cell the work function is under 2 eV, so the species probably draws too many electrons. In one such test, putting the holes twice as far apart cut those by 30%, and the line by 0.11 eV.", "binding_energy_eV": {"r²SCAN": 101.06, "RPBE": 101.1, "PBEsol": 100.95}, "shifts": [{"from": "free SiMe3F's Si bonded to F and 3 C", "eV": {"r²SCAN": -0.28, "RPBE": -0.38, "PBEsol": -0.33}, "initial-state_part_in_r²SCAN_eV": 1.19, "final-state_part_in_r²SCAN_eV": -1.47}], "in_r²SCAN": {"bader_charge_without_and_with_the_hole_e": [2.9, 2.17], "species'_gain_of_bader_electrons_with_the_hole": 0.24, "correction_for_the_hole's_images_already_included_eV": -0.29}}, {"line": "F 1s", "atom": "F2", "which_is": "F in SiMe3F, bonded to Si, and to Ir of the surface", "atoms_like_it_with_itself": 1, "bond_lengths_ang": {"Si": [1.65], "surface Ir": [2.36]}, "height_over_the_clean_face's_outermost_heavy_atom_ang": 1.1, "binding_energy_eV": {"r²SCAN": 685.48, "RPBE": 685.42, "PBEsol": 685.4}, "shifts": [{"from": "free SiMe3F's F bonded to Si", "eV": {"r²SCAN": -0.68, "RPBE": -0.83, "PBEsol": -0.71}, "initial-state_part_in_r²SCAN_eV": 1.87, "final-state_part_in_r²SCAN_eV": -2.55}], "in_r²SCAN": {"bader_charge_without_and_with_the_hole_e": [-0.85, -0.08], "species'_gain_of_bader_electrons_with_the_hole": 0.17, "correction_for_the_hole's_images_already_included_eV": -0.13}}, {"line": "C 1s", "atom": "C3", "which_is": "C in SiMe3F, bonded to 3 H and Si", "atoms_like_it_with_itself": 3, "bond_lengths_ang": {"H": [1.09, 1.09, 1.09], "Si": [1.85]}, "height_over_the_clean_face's_outermost_heavy_atom_ang": 2.8, "doubt": "With a hole in every cell the work function is under 2 eV, so the species probably draws too many electrons. In one such test, putting the holes twice as far apart cut those by 30%, and the line by 0.11 eV.", "binding_energy_eV": {"r²SCAN": 283.91, "RPBE": 284.11, "PBEsol": 283.93}, "shifts": [{"from": "free SiMe3F's C bonded to 3 H and Si", "eV": {"r²SCAN": -0.51, "RPBE": -0.52, "PBEsol": -0.52}, "initial-state_part_in_r²SCAN_eV": 0.86, "final-state_part_in_r²SCAN_eV": -1.37}], "in_r²SCAN": {"bader_charge_without_and_with_the_hole_e": [-0.77, -1.42], "species'_gain_of_bader_electrons_with_the_hole": 0.15, "range_of_the_like_atoms'_initial-state_shifts_from_this_one_eV": [0.0, 0.08], "correction_for_the_hole's_images_already_included_eV": -0.38}}, {"line": "Ir 4f7/2", "atom": "Ir4", "which_is": "surface Ir bonded to 9 Ir, and to F of the species", "atoms_like_it_with_itself": 1, "bond_lengths_ang": {"Ir": "2.68 to 2.72", "species F": [2.36]}, "height_over_the_clean_face's_outermost_heavy_atom_ang": -1.3, "binding_energy_eV": {"r²SCAN": 60.27, "RPBE": 60.26, "PBEsol": 60.29}, "shifts": [{"from": "the substrate's own line", "eV": {"r²SCAN": -0.54, "RPBE": -0.54, "PBEsol": -0.52}, "initial-state_part_in_r²SCAN_eV": -0.51, "final-state_part_in_r²SCAN_eV": -0.03}], "in_r²SCAN": {"bader_charge_without_and_with_the_hole_e": [0.09, -0.07], "correction_for_the_hole's_images_already_included_eV": 0.0}}], "agreement_of_the_functionals": {"shifts_whose_sign_they_agree_on": 4, "shifts_whose_sign_they_disagree_on": 0, "their_mean_span": "0.07 eV, or 14% of the shifts' mean size"}, "clean_face's_top_atoms'_binding_energies_in_r²SCAN_eV": ["Ir bonded to O and 9 Ir, 1.2 Å deep: 60.71", "Ir bonded to 9 Ir, 1.3 Å deep: 60.08", "Ir bonded to 12 Ir, 3.4 Å deep: 60.88"], "structure": {"about": "In Å, with z along the outward normal. The atoms with lines are numbered, and the rest of the species and the slab's nearest atoms follow.", "cell_ang": [[10.844, 0.0, 0.0], [-5.422, 9.391, 0.0], [0.0, 0.0, 23.0]], "atoms": ["Si1 0.00 0.00 0.00", "F2 -0.52 -0.53 -1.47", "C3 1.68 -0.75 0.23", "Ir4 -0.39 -0.45 -3.83", "C -1.27 -0.67 1.17", "H -2.26 -0.28 0.92", "H -1.05 -0.40 2.20", "H -1.32 -1.76 1.11", "H 1.64 -1.83 0.08", "H 2.39 -0.33 -0.48", "H 2.05 -0.56 1.24", "C -0.01 1.85 -0.06", "H 0.76 2.24 -0.74", "H 0.18 2.27 0.93", "H -0.98 2.22 -0.40", "O 2.31 1.12 -2.57", "Ir 0.96 0.33 -6.01", "Ir -0.39 -2.01 -6.01", "Ir -1.74 0.33 -6.02", "Ir -1.82 -2.77 -3.77", "Ir -3.11 -0.52 -3.78", "Ir 1.03 -2.77 -3.77", "Ir -1.69 1.94 -3.78", "Ir 2.33 -0.52 -3.78", "Ir 0.90 1.94 -3.78", "O -3.09 1.11 -2.57", "O -0.39 -3.57 -2.57"]}, "run_times": ["the ground state of a slab in VASP, in PBEsol and then RPBE and then r²SCAN (82 atoms): 2,509 s on 16 vCPUs (Intel Xeon).", "a core hole of a slab in VASP, in PBEsol and then RPBE and then r²SCAN, 4 runs (82 atoms): 1,818 to 2,799 s each on 16 vCPUs (AMD EPYC)."]}